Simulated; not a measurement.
{"reaction": "Zr(NHtBu)(NMe2)3 → Zr(NH2)(NMe2)3 + Me2C=CH2", "what": "Loss of an alkene from NHtBu in (tert-butylamido)tris(dimethylamido)zirconium, in the gas", "ligands": {"NHtBu": "tert-butylamido", "NMe2": "dimethylamido", "NH2": "amido"}, "about": "Each species is calculated as one uncharged molecule in vacuum, in its lowest form found, whatever its form in a real solid, liquid or vapour. Molecules are chosen to fill series, and some have never been made.", "series": ["Loss of an alkene from NHtBu in M(NHtBu)(NMe2)3, in the gas", "Loss of an alkene from X in Zr(NMe2)3X, in the gas", "Loss of an alkene from NHtBu in Zr(NHtBu)Z3, in the gas"], "method": {"program": "The DFT code, in Gaussian basis sets, with all electrons and scalar relativity (X2C).", "structures": "Shapes, conformers and spins were searched with the learned potential OrbMol-v2. The lowest few of each spin were then relaxed in PBE0-D3(BJ), which also gave the harmonic vibrations. That used x2c-TZVPPall on C and H, and the energies' basis on other atoms.", "energies": "Single points on those structures, each with a search for lower electronic states, in x2c-TZVPPall (quadruple zeta from K on) with added diffuse functions, and with no counterpoise correction. Open shells are unrestricted, and so is a singlet where that lowers it. Each species has the spin that is lowest in ωB97M-V, which is the main method. ωB97M(2) is a double hybrid.", "CCSD(T)": "On restricted Hartree–Fock orbitals, in x2c-TZVPPall, plus MP2's change on going to x2c-QZVPPall with added diffuse functions. Hf to Hg instead have cc-pwCVTZ-PP and cc-pwCVQZ-PP, with core potentials. The valence is correlated, with any shells just under it, and the rest is frozen. It isn't extrapolated to a complete basis.", "thermal_terms": "An ideal gas at 1 bar, of rigid rotors with PBE0-D3(BJ)'s unscaled harmonic vibrations. The entropy of modes under about 100 cm⁻¹ is damped by Grimme's formula. Only one conformer counts, so entropies and free energies of floppy molecules are rough. All the methods share these terms, and the spin–orbit shift.", "charges_and_bond_orders": "Intrinsic charges and spin populations come from the DFT code's own form of intrinsic atomic orbitals, and bond orders are Wiberg–Mayer indices in similar orbitals.", "spin_orbit_coupling": "Its shift is that of self-consistent two-component PBE0, in a triple-zeta basis with spin–orbit core potentials on heavy atoms. A light degenerate radical has its first-order lowering instead, and a free F, Cl or Br atom has its hydride's shift plus that lowering (an atom's from the DFT code's built-in PBE atom)."}, "check_against_measurements": "This kind of step is unchecked, as the check had no such case. On 16 measured enthalpies of reductive elimination (of H2, CH4, SiH4 or a halogen, mostly from groups 13 and 14), ωB97M-V is off by a mean of 11 kJ/mol (3.7%), and passes the marks that were set beforehand.", "check_of_the_search": "Of 139 random reactions that were searched again, with 2.5 times the effort and other random starts, 0 of 263 species and 2 of 32 saddles came out over 4 kJ/mol lower. The largest fall in a barrier was 41 kJ/mol (13%). The reaction enthalpies moved by a mean of 0.1 kJ/mol (0.04%). That leaves out 1 whose repeat hadn't ended.", "products_less_reactants": {"enthalpy_at_298_K_kJ_per_mol": {"ωB97M-V": 69.9, "PBE0-D3(BJ)": 76.6, "r²SCAN-D4": 69.1, "ωB97M(2)": 73.9, "CCSD(T)": 72.4}, "agreement": "The 5 values agree on its sign. They span 8 kJ/mol, or 11% of ωB97M-V's.", "its_parts_kJ_per_mol": {"ωB97M-V electronic energy": 80.5, "spin–orbit shift": 0.0, "PBE0-D3(BJ) zero-point energy": -14.0, "heating to 298 K": 3.4}, "PBE0-D3(BJ)_entropy_at_298_K_J_per_mol_K": 202, "ωB97M-V_Gibbs_energy_at_1_bar_kJ_per_mol": {"298 K": 10, "500 K": -33, "700 K": -76}, "D3(BJ)_dispersion's_part_of_PBE0's_value_kJ_per_mol": 23.8}, "barrier": {"path": "One step, in the reactant's spin, in which a hydrogen moves from the alkyl group's second carbon to the ligand's donor atom, whose bond to that group breaks. No other mechanism was searched, and one may be faster.", "search": "It's the lowest found in 48 tries with the learned potential OrbMol-v2, refined in PBE0-D3(BJ). Only the potential's own saddle, which lies close by, was followed downhill to both sides.", "check_against_measurements": "This kind of step is unchecked, as the check had no such case. A check on 9 measured activation energies (of β-hydride elimination from alkyls of B, Al and Ga, and of the decay of SiH4, Si2H6 and GeH4) missed its marks, as only 5 gave a saddle in PBE0. With ωB97M-V added for such saddles, 9 of the same cases give one, and ωB97M-V is off by a mean of 10 kJ/mol (6.3%), and most on Si2H6, whose saddle lies under its products. Its changes between like molecules are 83% off, and too few are clear for a verdict.", "from_the_separate_reactants_to_the_saddle_without_tunnelling": {"enthalpy_at_298_K_kJ_per_mol": {"ωB97M-V": 280.2, "PBE0-D3(BJ)": 272.3, "r²SCAN-D4": 269.0, "ωB97M(2)": 282.5, "CCSD(T)": 280.5}, "agreement": "The 5 values agree on its sign. They span 13 kJ/mol, or 5% of ωB97M-V's.", "its_parts_kJ_per_mol": {"ωB97M-V electronic energy": 295.6, "spin–orbit shift": 0.0, "PBE0-D3(BJ) zero-point energy": -14.8, "heating to 298 K": -0.6}, "PBE0-D3(BJ)_entropy_at_298_K_J_per_mol_K": -5, "ωB97M-V_Gibbs_energy_at_1_bar_kJ_per_mol": {"298 K": 282, "500 K": 283, "700 K": 284}, "D3(BJ)_dispersion's_part_of_PBE0's_value_kJ_per_mol": -3.8}, "saddle_in_PBE0-D3(BJ)": {"imaginary_wavenumber_cm⁻¹": 1001, "breaking": [{"bond": "C–H", "length_Å": 1.699, "order": 0.3}, {"bond": "N–C", "length_Å": 1.549, "order": 0.87}], "forming": [{"bond": "N–H", "length_Å": 1.142, "order": 0.57}], "moving_hydrogen's_intrinsic_charge_e": 0.28, "centre's_intrinsic_charge_e": 1.39, "atoms_Å": "Zr 0.000 0.000 0.000; C 0.828 3.527 2.776; C -0.013 2.308 2.443; C -1.316 2.724 1.774; C -0.120 1.353 3.615; N 0.815 1.418 1.483; H 1.084 4.107 1.883; H 1.749 3.221 3.277; H 0.279 4.179 3.457; H -1.905 3.323 2.469; H -1.915 1.844 1.518; H -1.157 3.320 0.869; H 0.977 0.811 2.437; H 0.061 1.833 4.579; H -1.086 0.840 3.647; H 1.664 1.899 1.187; C -1.798 -1.362 1.826; N -1.807 -0.725 0.527; C -3.107 -0.702 -0.086; H -0.807 -1.296 2.296; H -2.074 -2.423 1.761; H -2.489 -0.870 2.522; H -3.833 -0.149 0.527; H -3.062 -0.227 -1.068; H -3.503 -1.717 -0.225; C 0.698 0.656 -3.032; N -0.079 0.855 -1.837; C -1.087 1.877 -1.994; H 1.227 1.572 -3.331; H 0.064 0.357 -3.878; H 1.440 -0.130 -2.882; H -1.668 2.005 -1.073; H -0.648 2.855 -2.234; H -1.800 1.627 -2.792; C 2.699 -1.012 -0.364; N 1.374 -1.477 -0.034; C 1.333 -2.873 0.312; H 3.402 -1.146 0.469; H 3.111 -1.530 -1.241; H 2.691 0.061 -0.608; H 0.315 -3.173 0.567; H 1.668 -3.503 -0.524; H 1.978 -3.096 1.172"}}, "rates": {"method": "Transition-state theory for this one path, with no tunnelling or recrossing. It's capped where the step or its reverse would outrun the collisions of hard spheres 5 Å across. It's the forward rate alone, in the high-pressure limit, so a small molecule at a reactor's pressure can be far slower, and a surface far faster. The rates aren't checked against measurements, and an error of 10 kJ/mol changes one 8-fold at 300 °C. The methods share their entropies, whose error can be tenfold too, and isn't in the spread.", "200 °C": {"log10_of_the_rate_per_s": {"ωB97M-V": -18.2, "PBE0-D3(BJ)": -17.3, "r²SCAN-D4": -17.0, "ωB97M(2)": -18.4, "CCSD(T)": -18.2}, "spread_across_methods_in_powers_of_ten": 1.5, "in_ωB97M-V": {"set_by": "the saddle", "ΔH_kJ_per_mol": 280, "log10_of_the_prefactor_of_exp(−ΔH/RT)_per_s": 12.7}}, "300 °C": {"log10_of_the_rate_per_s": {"ωB97M-V": -12.7, "PBE0-D3(BJ)": -12.0, "r²SCAN-D4": -11.7, "ωB97M(2)": -12.9, "CCSD(T)": -12.7}, "spread_across_methods_in_powers_of_ten": 1.2, "in_ωB97M-V": {"set_by": "the saddle", "ΔH_kJ_per_mol": 280, "log10_of_the_prefactor_of_exp(−ΔH/RT)_per_s": 12.8}}, "400 °C": {"log10_of_the_rate_per_s": {"ωB97M-V": -8.8, "PBE0-D3(BJ)": -8.2, "r²SCAN-D4": -8.0, "ωB97M(2)": -9.0, "CCSD(T)": -8.9}, "spread_across_methods_in_powers_of_ten": 1.0, "in_ωB97M-V": {"set_by": "the saddle", "ΔH_kJ_per_mol": 280, "log10_of_the_prefactor_of_exp(−ΔH/RT)_per_s": 12.9}}}, "species": [{"species": "Zr(NHtBu)(NMe2)3", "name": "(tert-butylamido)tris(dimethylamido)zirconium", "formula": "C10H28N4Zr", "spin": "singlet", "starts_relaxed": {"by the learned potential": 40, "by DFT, until clearly higher": 2}, "in_PBE0-D3(BJ)": {"bonds_to_the_centre": [{"ligand": "NHtBu", "count": 1, "distances_Å": {"Zr–N": 2.055}, "bond_order": 0.99, "relaxed_force_constant_N_per_m": 269, "ligand's_intrinsic_charge_e": -0.35}, {"ligand": "NMe2", "count": 1, "distances_Å": {"Zr–N": 2.065}, "bond_order": 0.9, "relaxed_force_constant_N_per_m": 264, "ligand's_intrinsic_charge_e": -0.38}, {"ligand": "NMe2", "count": 2, "distances_Å": {"Zr–N": 2.047}, "bond_order": 0.96, "relaxed_force_constant_N_per_m": 269, "ligand's_intrinsic_charge_e": -0.34}], "angles_degrees": {"N–Zr–N": [106, 108, 109, 111, 112]}, "centre's_charge_e": {"intrinsic": 1.39, "Bader": 2.4}, "dipole_moment_D": 0.34, "highest_filled_level_eV": -5.68, "orbital_gap_eV": 5.35, "zero_point_energy_kJ_per_mol": 999.5, "entropy_at_298_K_J_per_mol_K": 669, "strongest_harmonic_infrared_bands_[cm⁻¹,km/mol]": [[982, 353], [1254, 170], [2958, 445], [2964, 304], [2997, 193]], "atoms_Å": "Zr 0.000 0.000 0.000; C 1.267 3.037 2.820; C 0.046 2.245 2.356; C -1.199 3.131 2.436; C -0.142 1.030 3.255; N 0.251 1.783 0.991; H 1.428 3.906 2.177; H 2.161 2.413 2.775; H 1.143 3.395 3.845; H -1.371 3.492 3.453; H -2.078 2.570 2.113; H -1.092 4.000 1.782; H 0.735 0.378 3.208; H -0.283 1.331 4.295; H -1.018 0.456 2.945; H 0.488 2.572 0.396; C -1.471 -2.068 1.766; N -1.605 -1.069 0.737; C -2.968 -0.938 0.296; H -0.428 -2.170 2.078; H -1.814 -3.057 1.425; H -2.059 -1.818 2.663; H -3.636 -0.627 1.114; H -3.056 -0.193 -0.499; H -3.365 -1.885 -0.101; C -1.350 1.372 -2.292; N -0.272 0.470 -1.974; C 0.434 0.018 -3.142; H -2.122 0.898 -2.916; H -0.993 2.262 -2.832; H -1.843 1.733 -1.382; H 1.248 -0.655 -2.863; H -0.226 -0.523 -3.836; H 0.874 0.855 -3.703; C 1.584 -2.445 -0.349; N 1.678 -1.135 0.247; C 2.924 -0.920 0.930; H 2.357 -2.609 -1.114; H 1.682 -3.249 0.396; H 0.611 -2.585 -0.840; H 2.949 0.081 1.363; H 3.077 -1.646 1.743; H 3.784 -1.014 0.250"}}, {"species": "Zr(NH2)(NMe2)3", "name": "amidotris(dimethylamido)zirconium", "formula": "C6H20N4Zr", "spin": "singlet", "starts_relaxed": {"by the learned potential": 32, "by DFT, until clearly higher": 2}, "in_PBE0-D3(BJ)": {"bonds_to_the_centre": [{"ligand": "NH2", "count": 1, "distances_Å": {"Zr–N": 2.07}, "bond_order": 0.95, "relaxed_force_constant_N_per_m": 262, "ligand's_intrinsic_charge_e": -0.41}, {"ligand": "NMe2", "count": 3, "distances_Å": {"Zr–N": 2.043}, "bond_order": 0.95, "relaxed_force_constant_N_per_m": 265, "ligand's_intrinsic_charge_e": -0.33}], "angles_degrees": {"N–Zr–N": [107, 108, 110, 111, 112]}, "centre's_charge_e": {"intrinsic": 1.41, "Bader": 2.41}, "dipole_moment_D": 0.42, "highest_filled_level_eV": -5.82, "orbital_gap_eV": 5.48, "zero_point_energy_kJ_per_mol": 702.2, "entropy_at_298_K_J_per_mol_K": 582, "strongest_harmonic_infrared_bands_[cm⁻¹,km/mol]": [[410, 146], [982, 375], [1289, 159], [2962, 659], [2997, 293]], "atoms_Å": "Zr 0.000 0.000 0.000; N 1.607 -1.288 -0.212; H 2.558 -1.082 0.059; H 1.583 -2.242 -0.542; C -2.055 -2.051 -0.394; N -1.705 -0.996 0.524; C -2.602 -0.902 1.641; H -2.025 -3.044 0.078; H -1.359 -2.079 -1.244; H -3.060 -1.913 -0.818; H -3.633 -0.691 1.319; H -2.631 -1.834 2.225; H -2.294 -0.097 2.312; C 0.776 0.860 2.693; N 0.481 1.407 1.391; C 0.607 2.838 1.342; H 1.801 1.093 3.018; H 0.090 1.238 3.465; H 0.686 -0.234 2.689; H 0.377 3.204 0.340; H 1.624 3.168 1.599; H -0.078 3.331 2.047; C 0.710 1.404 -2.624; N -0.366 0.985 -1.761; C -1.658 1.259 -2.336; H 0.665 0.908 -3.606; H 0.687 2.488 -2.806; H 1.681 1.162 -2.184; H -1.806 2.335 -2.508; H -1.789 0.757 -3.307; H -2.456 0.917 -1.673"}}, {"species": "Me2C=CH2", "name": "isobutene", "formula": "C4H8", "smiles": "C=C(C)C", "spin": "singlet"}], "run_times": ["search over shapes, conformers and spins, with the learned potential OrbMol-v2, 3 runs (12 to 43 atoms): 18 to 704 s each on 4 vCPUs (AMD EPYC, Intel Xeon).", "PBE0-D3(BJ) relaxations and vibrations, in the DFT code, 2 runs (31 to 43 atoms): 309 to 1,022 s each on 16 vCPUs (AMD EPYC).", "single points in four functionals, with PBE0's charges and bond orders, in the DFT code, 3 runs (31 to 43 atoms): 116 to 393 s each on 16 vCPUs (AMD EPYC).", "PBE0-D3(BJ) relaxations and vibrations, in the DFT code (12 atoms): 16 s on 4 vCPUs (AMD EPYC).", "single points in four functionals, with PBE0's charges and bond orders, in the DFT code (12 atoms): 53 s on 4 vCPUs (AMD EPYC).", "PBE0 single points without and with spin–orbit coupling, in the DFT code, 2 runs (43 atoms): 31 to 37 s each on 16 vCPUs (AMD EPYC).", "CCSD(T) in a triple-zeta basis, and MP2 in a quadruple-zeta one, in the DFT code, 2 runs (43 atoms): 176 to 185 s each on one H200.", "PBE0 single points without and with spin–orbit coupling, in the DFT code (31 atoms): 22 s on 8 vCPUs (AMD EPYC).", "CCSD(T) in a triple-zeta basis, and MP2 in a quadruple-zeta one, in the DFT code (31 atoms): 65 s on one H100.", "PBE0 single points without and with spin–orbit coupling, in the DFT code (12 atoms): 4 s on 4 vCPUs (AMD EPYC).", "CCSD(T) in a triple-zeta basis, and MP2 in a quadruple-zeta one, in the DFT code (12 atoms): 16 s on 8 vCPUs (AMD EPYC).", "search for the saddle point, with the learned potential OrbMol-v2 (43 atoms): 3,116 s on 4 vCPUs (AMD EPYC).", "PBE0-D3(BJ) saddle search and vibrations, in the DFT code (43 atoms): 489 s on 16 vCPUs (AMD EPYC)."]}